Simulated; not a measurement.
{"formula": "Rb3KMn2Cl8", "space_group": "P-3m1", "property": "relaxed structure and formation energy", "method": {"name": "r²SCAN+U+rVV10 (U = 1.7 eV on Mn)", "program": "dft", "known_error": "On oxides and halides with a U in our tests, it missed measured formation enthalpies by 0.03 eV per atom and volumes by 2% on average. Its competing phases and elements may have used any of our builds. Put on one zero, their energies agreed within 0.13 meV per atom in nine of ten, but about one magnetic run in fifty ended in another state."}, "notes": ["A learned potential took the relaxation's first steps, and DFT finished it. No distortion of lower symmetry was looked for, except any that an order of spins or orbitals brings, so the crystal may be unstable against one.", "The hull is built from a list of measured and predicted phases of these elements, in the same method. Most of those were relaxed by a learned potential and then loosely by DFT, which in a few left the potential's cell as it was.", "The energies of the metals with a U, and of O₂, F₂ and Cl₂, each have a shift that is fitted to measured formation enthalpies.", "A label such as Rb1 counts that element's sites, in the structure's order.", "The formation energy is relative to bcc Rb, bcc K, Mn's fitted energy and Cl₂'s fitted energy.", "Our list of phases has no other structure of this formula, so none was compared.", "In our tests on five chlorides and bromides, the gap in r²SCAN with a U was up to 1.5 eV too narrow.", "r²SCAN+U+rVV10 can choose the wrong magnetic order, or give one to a crystal that really has none."], "caution": "Some of these results are doubtful; see the notes after them.", "values": {"formation_energy_eV_per_atom": -1.936, "energy_above_hull_meV_per_atom": 90, "band_gap_eV": 4.49, "gap_is_direct": true, "least_direct_gap_eV": 4.49, "density_g_per_cm3": 2.54, "volume_Å3_per_atom": 32.11, "magnetic_order": "antiferromagnetic", "kind_of_order_is_decided_in_this_method": false, "net_moment_μB_per_formula_unit": 0.0, "dimensions_of_bonding": 3, "is_polar": false, "nearest_neighbours_Å": {"Mn–Cl": 2.3, "K–Cl": 2.91, "Rb–Cl": 3.09}, "neighbours": {"Rb1": "6 Cl at 3.53 Å", "Rb2": "10 Cl (1 at 3.09, 3 at 3.55 and 6 at 3.85 Å)", "K": "6 Cl at 2.91 Å [KCl₆ octahedron, angles 82 to 98°]", "Mn": "4 Cl (1 at 2.30 and 3 at 2.37 Å) [MnCl₄ tetrahedron, angles 101 to 117°]", "Cl1": "1 Mn at 2.30 Å and 1 Rb at 3.09 Å", "Cl2": "1 Mn at 2.37 Å, 1 K at 2.91 Å and 4 Rb (1 at 3.53, 1 at 3.55 and 2 at 3.85 Å)"}, "shortest_distances_of_other_pairs_Å": {"Rb–Mn": 3.94}, "lowest_mixture_of_other_formulas": [{"formula": "Rb3Mn2Cl7", "space_group": "I4/mmm", "share_of_atoms": 0.857, "formation_energy_eV_per_atom": -1.992, "structure_is_from": "the Materials Project"}, {"formula": "KCl", "space_group": "Fm-3m", "share_of_atoms": 0.143, "formation_energy_eV_per_atom": -2.232, "structure_is_from": "the Materials Project"}], "energy_above_that_mixture_meV_per_atom": 90}, "structure": {"cell": {"a": 7.461, "c": 9.326}, "sites": [["Rb", "1a", 0, 0, 0], ["Rb", "2d", "1/3", "2/3", 0.3975], ["K", "1b", 0, 0, 0.5], ["Mn", "2d", "1/3", "2/3", 0.8199], ["Cl", "2d", "1/3", "2/3", 0.0663], ["Cl", "6i", 0.1704, 0.8296, 0.7037]], "relaxed_in": "r²SCAN+U+rVV10 (U = 1.7 eV on Mn)", "before_relaxation": {"source": "a calculated one from the Alexandria database", "space_group": "P-3m1", "cell": {"a": 7.756, "c": 9.413}, "sites": [["Rb", "1a", 0, 0, 0], ["Rb", "2d", "1/3", "2/3", 0.3848], ["K", "1b", 0, 0, 0.5], ["Mn", "2d", "1/3", "2/3", 0.8088], ["Cl", "2d", "1/3", "2/3", 0.052], ["Cl", "6i", 0.1743, 0.8257, 0.7001]]}}, "notes_on_the_results": {"notes": ["The lowest orders that were compared lie within 1 meV per magnetic atom of each other, so in this method the crystal would order only below about 10 K, if at all, unless other pairs of spins couple more strongly.", "The magnetic order is undecided, since the lowest states are too close to rank with confidence.", "The gap depends on the order: in r²SCAN+U+rVV10 and on the same k-points, another state, with a net moment of 10.0 μB per formula unit, has a gap that is 0.08 eV narrower.", "Occupations of the d shells' natural orbitals, out of 1 for each spin, with U = 1.7 eV on Mn: Mn, majority 1.00 × 2, 0.99 × 3 and minority 0.08 × 2, 0.07, 0.03 × 2.", "The band gap is direct, at Γ."]}, "run_times": {"relaxation_and_ground_state": ["The learned potential PET-OMat, first guess at the structure, which DFT may not use (14 atoms): 10 s on 4 vCPUs (Intel Xeon).", "r²SCAN+U+rVV10 single point, 7 runs (spin-polarised): from 20 s (14 atoms, 18 k-points, light settings) to 34 s (28 atoms, 9 k-points, light settings) on 4 vCPUs (Intel Xeon), summing to 3.1 min.", "r²SCAN+U+rVV10 single point, 6 runs (spin-polarised): from 9 s (14 atoms, 100 k-points) to 25 s (28 atoms, 24 k-points, light settings) on 16 vCPUs (Intel Xeon), summing to 95 s.", "r²SCAN+U+rVV10 relaxation (14 atoms, 18 k-points, spin-polarised, 6 steps): 17 s on 16 vCPUs (Intel Xeon).", "r²SCAN+U+rVV10 single point with band energies, 2 runs (14 atoms, 100 k-points, spin-polarised): 15 s (bands at 3 k-points) and 29 s (bands at 24 k-points) on 16 vCPUs (Intel Xeon).", "Together these used 55 vCPU-minutes."]}}